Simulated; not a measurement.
{"material": "amorphous Si₀.₈Hf₀.₂O₂ on monolayer WSe₂", "family": "amorphous insulators on monolayer channels", "design": {"channel": "WSe2", "host": "Si", "guest": "Hf", "share": 0.2, "nitrogen": 0}, "what": "one periodic stack of amorphous Si₀.₈Hf₀.₂O₂ and monolayer WSe₂, with two interfaces", "formula": "Hf9W12H8O94Se24Si36", "method": "A stack is periodic, with one perfect trigonal prismatic sheet of 12 formula units between the two faces of a film of the insulator. The film was melted and quenched alone by the learned potential PET-MAD, with every mass set to 25 u, and four hydrogens on each face, which extra anions balance (two H₂O in an oxide). Restraints kept it within 21 Å, the anions apart, and each hydrogen on an anion near its face. That potential, with D3's dispersion, laid the sheet on the film and set the stack's height. Then r²SCAN+rVV10 relaxed its atoms for up to about eight steps at Γ, and r²SCAN at one other k-point lined up the sheet and the film's middle by the potentials at their atoms. The insulator's edges are medians over 6 cells of the glass alone, which PET-MAD quenched and r²SCAN relaxed. They are from PBE0 with 1/ε∞ of exact exchange, in one snapshot of PET-MAD's zero-point and 300 K vibrations. The sheet is cut from the 2H crystal, as r²SCAN+rVV10 relaxes that. Its edges are the free sheet's in HSE06, each moved as spin–orbit coupling moves r²SCAN's. The code is our DFT code, but for the crystal, the spin–orbit shifts and the glass's ε∞, which are VASP's.", "check_against_measurements": {"summary": "This method failed its check, against 20 barriers for holes by photoemission on MoS₂ and WS₂ of one or more layers. A change of insulator was 1.31 eV off (root mean square), where 0.5 was allowed and predicting no change gives 1.28. The values were 1.0 eV off, and the worst, one each of TiO₂ and ZnO, 2.5 eV. Three changes of channel on silica were 0.95 eV off, against 0.57. Six conduction edges by internal photoemission were from 0.4 eV too low to 1.4 eV too high. These figures are from before hydrogen was tethered to the anions in the melt. The channel's gap, which the barrier for electrons subtracts, is unchecked, as are the density, the permittivity and the bonds.", "properties": {}}, "caveats": ["The barriers rest on the dipoles of the film's faces, which the potential and the assumed amount of hydrogen set, and the standard errors leave that out. The potential feels no long-range field, and nothing keeps a film unpolarised. So a stack's barriers are for the film's middle, between faces whose own can differ by 2 eV. An insulator that is grown on a sheet may meet it quite differently, and its screening of the sheet's gap isn't included.", "A stack has a gap if r²SCAN gives it over 0.3 eV at its one k-point. The others are averaged in, and the mean is unsound if they are the majority.", "By our own rule, a cell is partly crystallised if its cations' strongest Bragg peak is over half a perfect crystal's. Glassy ones have 0.15 to 0.4 of it, and some lie between.", "The hybrid's gaps of these glasses can miss those of real films by about 2 eV either way. Silica's is 9.9 eV against a measured 8.9 (Afanas'ev and Stesmans, 2000).", "The quick quench leaves defects in some films, such as molecules of water, or silicon with under four anions."], "against_photoemission": "This very pair wasn't compared. In the check's SiO₂ on multilayer WSe₂, the insulator's conduction edge over the channel's valence edge is 0.41 eV below one group's measured value. This design may miss by another amount.", "this_stack": {"electron_barrier_ev": 2.577, "hole_barrier_ev": 4.618, "r2scan_gap_at_one_k_point_ev": 2.314}, "mean_of_all_stacks": {"electron_barrier_ev": 2.256, "hole_barrier_ev": 4.937, "percent_with_a_gap": 93.75}, "partly_crystallised": false, "strongest_bragg_peak_of_the_cations": 0.231, "closest_pair_across_without_hydrogen": {"atoms": "Se–O", "angstrom": 3.22}, "hydrogens_on_no_anion": 0, "oxygens_with_two_or_more_hydrogens": 0, "silicons_with_under_four_anions": 0, "quench_ps": 13.8, "structure_from_learned_potential": {"lattice_angstrom": [[11.424, 0.0, 0.0], [-5.712, 9.894, 0.0], [0.0, 0.0, 27.995]], "sites_fractional": [["W", 0.1818, 0.6983, 0.056], ["Se", 0.8494, 0.3655, 0.9972], ["Se", 0.8485, 0.3646, 0.1159], ["W", 0.3498, 0.0326, 0.0552], ["Se", 0.0144, 0.6974, 0.9972], ["Se", 0.0158, 0.6992, 0.1156], ["W", 0.1818, 0.2002, 0.055], ["Se", 0.8483, 0.8646, 0.9961], ["Se", 0.8485, 0.8649, 0.1153], ["W", 0.3486, 0.5314, 0.0557], ["Se", 0.0143, 0.1989, 0.996], ["Se", 0.0155, 0.198, 0.1152], ["W", 0.5152, 0.8646, 0.0554], ["Se", 0.1814, 0.5316, 0.9965], ["Se", 0.1824, 0.5321, 0.1154], ["W", 0.5151, 0.3647, 0.0557], ["Se", 0.1817, 0.0324, 0.9965], ["Se", 0.1825, 0.0338, 0.1136], ["W", 0.6819, 0.6982, 0.0558], ["Se", 0.3494, 0.3656, 0.9959], ["Se", 0.3482, 0.3648, 0.115], ["W", 0.849, 0.0315, 0.0556], ["Se", 0.5156, 0.6979, 0.9962], ["Se", 0.5149, 0.6983, 0.115], ["W", 0.6823, 0.199, 0.0559], ["Se", 0.3482, 0.8645, 0.9962], ["Se", 0.3491, 0.8661, 0.1145], ["W", 0.8483, 0.5312, 0.0565], ["Se", 0.5166, 0.1989, 0.996], ["Se", 0.515, 0.1981, 0.1152], ["W", 0.0142, 0.8647, 0.0559], ["Se", 0.6827, 0.5311, 0.9966], ["Se", 0.681, 0.5313, 0.1155], ["W", 0.0153, 0.3649, 0.0562], ["Se", 0.6822, 0.0321, 0.9963], ["Se", 0.6821, 0.0315, 0.1146], ["Si", 0.3872, 0.0996, 0.4104], ["O", 0.6873, 0.8279, 0.5771], ["O", 0.2304, 0.9592, 0.5511], ["Si", 0.0948, 0.8025, 0.5608], ["Si", 0.1649, 0.8246, 0.2425], ["O", 0.0213, 0.9434, 0.7722], ["O", 0.2811, 0.6932, 0.7563], ["O", 0.3954, 0.5236, 0.5407], ["O", 0.3769, 0.6886, 0.6033], ["Si", 0.8582, 0.4442, 0.7495], ["O", 0.6554, 0.7618, 0.3804], ["O", 0.1587, 0.714, 0.5813], ["O", 0.2138, 0.4302, 0.6083], ["Hf", 0.4152, 0.8186, 0.2647], ["O", 0.8374, 0.1118, 0.4308], ["Si", 0.139, 0.3586, 0.3551], ["Hf", 0.0695, 0.0154, 0.6238], ["O", 0.1049, 0.2018, 0.8126], ["O", 0.4169, 0.5815, 0.3519], ["Si", 0.3638, 0.5188, 0.2971], ["Si", 0.1517, 0.1135, 0.3753], ["O", 0.8722, 0.9409, 0.6609], ["O", 0.4702, 0.162, 0.5814], ["O", 0.7349, 0.2701, 0.262], ["Si", 0.147, 0.3588, 0.6596], ["O", 0.0107, 0.7287, 0.513], ["O", 0.9915, 0.0409, 0.3839], ["O", 0.1734, 0.7823, 0.8172], ["O", 0.0149, 0.7151, 0.2593], ["O", 0.84, 0.0318, 0.5196], ["O", 0.4415, 0.8966, 0.8154], ["Si", 0.7359, 0.8722, 0.5232], ["Si", 0.3471, 0.5866, 0.4037], ["O", 0.8079, 0.7849, 0.5068], ["O", 0.0682, 0.212, 0.4768], ["O", 0.7353, 0.5105, 0.2744], ["Si", 0.8076, 0.2735, 0.8456], ["O", 0.8741, 0.958, 0.8279], ["Si", 0.3126, 0.0581, 0.3083], ["O", 0.9776, 0.2558, 0.3552], ["Si", 0.6448, 0.8575, 0.3372], ["O", 0.6887, 0.1149, 0.8432], ["O", 0.5341, 0.1392, 0.7799], ["O", 0.1869, 0.4839, 0.3922], ["O", 0.4157, 0.2076, 0.7145], ["O", 0.0523, 0.9514, 0.4751], ["Si", 0.4303, 0.4616, 0.4943], ["O", 0.1482, 0.9383, 0.2137], ["O", 0.8194, 0.3485, 0.7958], ["Si", 0.8322, 0.2843, 0.658], ["O", 0.5915, 0.5266, 0.4896], ["O", 0.385, 0.9169, 0.6102], ["O", 0.212, 0.2739, 0.3715], ["O", 0.7674, 0.0116, 0.3442], ["Si", 0.3023, 0.8285, 0.7831], ["O", 0.6101, 0.0799, 0.4843], ["Si", 0.3229, 0.7786, 0.5791], ["O", 0.5566, 0.9604, 0.2272], ["O", 0.372, 0.808, 0.5245], ["O", 0.3878, 0.7353, 0.4195], ["O", 0.7823, 0.1159, 0.6773], ["Si", 0.5797, 0.0362, 0.8016], ["O", 0.6491, 0.9973, 0.7578], ["O", 0.5941, 0.8599, 0.6779], ["Si", 0.7519, 0.3833, 0.2993], ["O", 0.4719, 0.4692, 0.2872], ["O", 0.2447, 0.1025, 0.4176], ["O", 0.1798, 0.4664, 0.7043], ["O", 0.0197, 0.5389, 0.7465], ["O", 0.1502, 0.8806, 0.8964], ["Si", 0.1603, 0.537, 0.75], ["O", 0.625, 0.5116, 0.3906], ["O", 0.5854, 0.38, 0.6325], ["O", 0.7706, 0.3429, 0.8889], ["O", 0.1551, 0.4534, 0.798], ["O", 0.2757, 0.9079, 0.2876], ["Hf", 0.1718, 0.1334, 0.5017], ["O", 0.9098, 0.4936, 0.3137], ["Si", 0.1031, 0.3323, 0.8361], ["O", 0.55, 0.5063, 0.7361], ["O", 0.7253, 0.2542, 0.6167], ["O", 0.7552, 0.7329, 0.7754], ["O", 0.5291, 0.0613, 0.6909], ["O", 0.8506, 0.7036, 0.3298], ["Si", 0.4412, 0.0914, 0.7315], ["Si", 0.3391, 0.0259, 0.5972], ["Si", 0.8922, 0.1047, 0.3785], ["O", 0.0151, 0.6067, 0.8827], ["Si", 0.8888, 0.8319, 0.8047], ["Si", 0.907, 0.0788, 0.6876], ["O", 0.3141, 0.9416, 0.7449], ["O", 0.3741, 0.9751, 0.4388], ["Hf", 0.6438, 0.611, 0.3239], ["Si", 0.9897, 0.0632, 0.7897], ["O", 0.0469, 0.1785, 0.6606], ["O", 0.3806, 0.6343, 0.2604], ["Si", 0.9441, 0.7965, 0.48], ["O", 0.7617, 0.3984, 0.4327], ["O", 0.0022, 0.8316, 0.5973], ["O", 0.7434, 0.6768, 0.6827], ["O", 0.2003, 0.385, 0.8829], ["O", 0.9876, 0.3477, 0.6477], ["Si", 0.7094, 0.6125, 0.7358], ["O", 0.6214, 0.8175, 0.4806], ["O", 0.6792, 0.3581, 0.5435], ["Si", 0.9099, 0.1615, 0.4834], ["O", 0.4085, 0.0874, 0.3534], ["Hf", 0.6761, 0.6748, 0.443], ["O", 0.5113, 0.2485, 0.4251], ["Hf", 0.4731, 0.8884, 0.4674], ["O", 0.9517, 0.2812, 0.8551], ["Hf", 0.4596, 0.3799, 0.6821], ["Hf", 0.7175, 0.2761, 0.4889], ["O", 0.2018, 0.4128, 0.3021], ["Si", 0.3665, 0.5434, 0.5956], ["O", 0.8643, 0.713, 0.4335], ["O", 0.382, 0.1644, 0.2646], ["Si", 0.6408, 0.3772, 0.3988], ["Si", 0.6244, 0.9987, 0.7012], ["O", 0.4902, 0.5634, 0.6319], ["O", 0.2481, 0.7601, 0.2209], ["O", 0.1749, 0.0509, 0.3265], ["O", 0.3501, 0.3002, 0.4967], ["Si", 0.0689, 0.7571, 0.8591], ["O", 0.797, 0.3458, 0.7036], ["O", 0.2508, 0.0449, 0.6386], ["O", 0.9307, 0.7497, 0.841], ["O", 0.7949, 0.5406, 0.751], ["O", 0.1089, 0.1194, 0.5674], ["O", 0.6583, 0.7736, 0.2925], ["O", 0.509, 0.8656, 0.3283], ["O", 0.9264, 0.1007, 0.7442], ["Hf", 0.6579, 0.7544, 0.6423], ["O", 0.2756, 0.332, 0.6743], ["Si", 0.6156, 0.2945, 0.5945], ["O", 0.4035, 0.5248, 0.4446], ["O", 0.8866, 0.2803, 0.5027], ["O", 0.6533, 0.3287, 0.3448], ["Si", 0.8958, 0.6238, 0.2956], ["H", 0.2274, 0.0273, 0.2129], ["H", 0.4089, 0.2588, 0.27], ["H", 0.6685, 0.1755, 0.2644], ["H", 0.598, 0.9791, 0.1962], ["H", 0.0842, 0.5903, 0.8951], ["H", 0.2958, 0.4335, 0.8767], ["H", 0.0998, 0.9023, 0.9187], ["H", 0.8362, 0.4382, 0.8924]]}, "structure_after_r2scan": {"lattice_angstrom": [[11.424, 0.0, 0.0], [-5.712, 9.894, 0.0], [0.0, 0.0, 27.995]], "sites_fractional": [["W", 0.2317, 0.7669, 0.0596], ["Se", 0.8981, 0.434, 0.0005], ["Se", 0.8978, 0.4333, 0.1197], ["W", 0.399, 0.1008, 0.0591], ["Se", 0.0636, 0.7659, 0.0008], ["Se", 0.0644, 0.766, 0.1191], ["W", 0.2311, 0.268, 0.0593], ["Se", 0.898, 0.9335, 1.0], ["Se", 0.8981, 0.9335, 0.1195], ["W", 0.398, 0.6003, 0.0593], ["Se", 0.0639, 0.267, 0.9998], ["Se", 0.0649, 0.2671, 0.1194], ["W", 0.5643, 0.9336, 0.0593], ["Se", 0.2307, 0.6, 0.9998], ["Se", 0.2317, 0.6002, 0.1192], ["W", 0.5644, 0.4334, 0.0595], ["Se", 0.2311, 0.1006, 0.9998], ["Se", 0.2327, 0.1019, 0.1184], ["W", 0.7314, 0.767, 0.0597], ["Se", 0.3981, 0.4338, 0.9996], ["Se", 0.3979, 0.434, 0.1191], ["W", 0.8984, 0.1003, 0.0596], ["Se", 0.5651, 0.7672, 0.9998], ["Se", 0.5642, 0.7669, 0.1192], ["W", 0.7312, 0.2672, 0.0597], ["Se", 0.3978, 0.9333, 0.9995], ["Se", 0.3977, 0.9341, 0.1189], ["W", 0.897, 0.5995, 0.0601], ["Se", 0.5656, 0.2675, 0.9996], ["Se", 0.5644, 0.2668, 0.1193], ["W", 0.0643, 0.9335, 0.0598], ["Se", 0.7315, 0.6003, 1.0], ["Se", 0.7304, 0.6, 0.1195], ["W", 0.0646, 0.4334, 0.0598], ["Se", 0.7316, 0.1007, 0.9999], ["Se", 0.7313, 0.1002, 0.119], ["Si", 0.3757, 0.0876, 0.4122], ["O", 0.67, 0.808, 0.5754], ["O", 0.2148, 0.9345, 0.55], ["Si", 0.0777, 0.779, 0.558], ["Si", 0.1586, 0.8213, 0.2421], ["O", 0.0047, 0.9096, 0.7671], ["O", 0.27, 0.6719, 0.7582], ["O", 0.3806, 0.5114, 0.5394], ["O", 0.3489, 0.6589, 0.6051], ["Si", 0.8463, 0.4209, 0.7526], ["O", 0.6423, 0.7521, 0.3791], ["O", 0.1376, 0.684, 0.5754], ["O", 0.2012, 0.3948, 0.6069], ["Hf", 0.4094, 0.8152, 0.262], ["O", 0.8226, 0.0887, 0.4284], ["Si", 0.1264, 0.3517, 0.3547], ["Hf", 0.0525, 0.994, 0.6194], ["O", 0.1006, 0.1686, 0.8075], ["O", 0.4019, 0.5755, 0.3515], ["Si", 0.3512, 0.5131, 0.2967], ["Si", 0.1476, 0.1106, 0.3725], ["O", 0.8546, 0.9159, 0.6568], ["O", 0.4619, 0.1251, 0.5794], ["O", 0.7304, 0.2594, 0.2625], ["Si", 0.1314, 0.339, 0.6595], ["O", 0.9924, 0.7127, 0.5099], ["O", 0.9866, 0.0331, 0.3797], ["O", 0.1654, 0.7624, 0.8206], ["O", 0.0136, 0.7059, 0.2618], ["O", 0.8201, 0.0201, 0.5192], ["O", 0.4322, 0.876, 0.8164], ["Si", 0.7202, 0.8592, 0.5219], ["Si", 0.3326, 0.5781, 0.4034], ["O", 0.7973, 0.7785, 0.5039], ["O", 0.0495, 0.1957, 0.4747], ["O", 0.7273, 0.5011, 0.273], ["Si", 0.802, 0.2513, 0.8454], ["O", 0.8636, 0.9301, 0.8242], ["Si", 0.3151, 0.0525, 0.3087], ["O", 0.9657, 0.246, 0.3551], ["Si", 0.6331, 0.8477, 0.3355], ["O", 0.6796, 0.0941, 0.8428], ["O", 0.5223, 0.1163, 0.7796], ["O", 0.172, 0.4752, 0.3926], ["O", 0.396, 0.1787, 0.7146], ["O", 0.0416, 0.9363, 0.47], ["Si", 0.4164, 0.4497, 0.4931], ["O", 0.1297, 0.9319, 0.2176], ["O", 0.7904, 0.3364, 0.8013], ["Si", 0.8176, 0.2598, 0.6596], ["O", 0.5779, 0.515, 0.4891], ["O", 0.3473, 0.883, 0.6153], ["O", 0.2034, 0.2704, 0.3709], ["O", 0.7597, 0.0001, 0.3409], ["Si", 0.291, 0.8064, 0.7853], ["O", 0.601, 0.0678, 0.4795], ["Si", 0.3015, 0.7537, 0.5804], ["O", 0.555, 0.9584, 0.2263], ["O", 0.3718, 0.8018, 0.5288], ["O", 0.3716, 0.726, 0.4202], ["O", 0.7669, 0.09, 0.6758], ["Si", 0.5694, 0.0151, 0.8018], ["O", 0.6376, 0.9753, 0.7575], ["O", 0.5788, 0.8354, 0.6773], ["Si", 0.7411, 0.3724, 0.2983], ["O", 0.4591, 0.4625, 0.287], ["O", 0.237, 0.0992, 0.4163], ["O", 0.1657, 0.466, 0.6969], ["O", 0.0082, 0.507, 0.7542], ["O", 0.1288, 0.8842, 0.8906], ["Si", 0.1537, 0.5159, 0.7488], ["O", 0.6076, 0.499, 0.3893], ["O", 0.5523, 0.3445, 0.6302], ["O", 0.7884, 0.3128, 0.8955], ["O", 0.1642, 0.421, 0.7899], ["O", 0.2726, 0.902, 0.2872], ["Hf", 0.156, 0.1191, 0.4968], ["O", 0.8976, 0.4818, 0.3144], ["Si", 0.1, 0.302, 0.829], ["O", 0.5396, 0.4752, 0.7341], ["O", 0.7117, 0.2387, 0.6191], ["O", 0.7378, 0.7041, 0.7727], ["O", 0.5151, 0.0375, 0.691], ["O", 0.8393, 0.6926, 0.3289], ["Si", 0.4267, 0.066, 0.7321], ["Si", 0.3209, 0.0018, 0.5964], ["Si", 0.8826, 0.0918, 0.376], ["O", 0.0106, 0.6063, 0.8912], ["Si", 0.874, 0.8016, 0.8012], ["Si", 0.8929, 0.0536, 0.6845], ["O", 0.3006, 0.917, 0.7463], ["O", 0.3538, 0.9655, 0.4446], ["Hf", 0.6338, 0.6014, 0.3224], ["Si", 0.9792, 0.0326, 0.7857], ["O", 0.033, 0.1538, 0.6574], ["O", 0.3688, 0.6287, 0.2598], ["Si", 0.9296, 0.7832, 0.4764], ["O", 0.7525, 0.3932, 0.4306], ["O", 0.9886, 0.8071, 0.5964], ["O", 0.7266, 0.6529, 0.6796], ["O", 0.1838, 0.3504, 0.8786], ["O", 0.9712, 0.3206, 0.6468], ["Si", 0.6974, 0.5867, 0.7324], ["O", 0.6047, 0.8043, 0.4798], ["O", 0.662, 0.3347, 0.5433], ["Si", 0.8906, 0.1454, 0.481], ["O", 0.3986, 0.0667, 0.3565], ["Hf", 0.6585, 0.6625, 0.4417], ["O", 0.5043, 0.237, 0.4256], ["Hf", 0.4574, 0.8766, 0.4687], ["O", 0.9445, 0.2539, 0.8408], ["Hf", 0.4353, 0.3487, 0.6825], ["Hf", 0.7, 0.2636, 0.4854], ["O", 0.1889, 0.4074, 0.3018], ["Si", 0.3491, 0.5196, 0.5951], ["O", 0.845, 0.6976, 0.4311], ["O", 0.4008, 0.163, 0.268], ["Si", 0.6292, 0.368, 0.3972], ["Si", 0.61, 0.9743, 0.7011], ["O", 0.4732, 0.5401, 0.6309], ["O", 0.2454, 0.7644, 0.2178], ["O", 0.1802, 0.0555, 0.324], ["O", 0.3348, 0.2881, 0.4952], ["Si", 0.0568, 0.7446, 0.8603], ["O", 0.79, 0.3142, 0.7085], ["O", 0.2393, 0.0407, 0.6346], ["O", 0.9152, 0.7179, 0.8369], ["O", 0.7925, 0.5239, 0.7447], ["O", 0.0856, 0.0904, 0.5617], ["O", 0.6459, 0.762, 0.2912], ["O", 0.4984, 0.8576, 0.3269], ["O", 0.9146, 0.0727, 0.7409], ["Hf", 0.6417, 0.7315, 0.6404], ["O", 0.2538, 0.3149, 0.6824], ["Si", 0.5974, 0.2667, 0.5939], ["O", 0.3929, 0.5168, 0.4435], ["O", 0.8695, 0.2677, 0.4979], ["O", 0.6388, 0.3188, 0.3432], ["Si", 0.8876, 0.6134, 0.2953], ["H", 0.2013, 0.0079, 0.2009], ["H", 0.4139, 0.2538, 0.2706], ["H", 0.6524, 0.1709, 0.2577], ["H", 0.6228, 0.9757, 0.2025], ["H", 0.0802, 0.6008, 0.9087], ["H", 0.2803, 0.3909, 0.8773], ["H", 0.0808, 0.8973, 0.9163], ["H", 0.8461, 0.4097, 0.8986]]}, "definitions": "The barrier for holes is the channel's valence edge less the insulator's, and that for electrons is the insulator's conduction edge less the channel's. By our own rule, the glass's valence edge passes over one filled level for every 20 anions, which in oxides usually puts it 0.2 to 0.7 eV under the highest, and with nitrogen can put it further. Its conduction edge passes over up to as many empty levels that are spread over fewer than ten atoms.", "run_times": ["r²SCAN and HSE06 on the channel in our DFT code, 2 runs (3 to 12 atoms): 24 to 45 s each on 16 vCPUs (AMD EPYC, Intel Xeon).", "melt, quench and vibrations of the glass with PET-MAD, 6 runs (105 atoms): 878 to 936 s each on 4 vCPUs (Intel Xeon).", "r²SCAN relaxation of the glass in our DFT code, 6 runs (105 atoms): 92 to 231 s each on 16 vCPUs (AMD EPYC, Intel Xeon).", "levels of the glass in our DFT code, once with HSE06 and twice with dielectric-dependent PBE0, 6 runs (105 atoms): 227 to 608 s each on 16 vCPUs (AMD EPYC, Intel Xeon).", "melt and quench of the film with PET-MAD, 16 runs (147 atoms): 2,229 to 2,864 s each on 4 vCPUs (AMD EPYC).", "relaxation of the sheet on the film with PET-MAD and D3, 16 runs (183 atoms): 374 to 1,262 s each on 4 vCPUs (AMD EPYC).", "r²SCAN+rVV10 relaxation of the stack in our DFT code, 16 runs (183 atoms): 107 to 355 s each on 16 vCPUs (AMD EPYC, Intel Xeon)."]}